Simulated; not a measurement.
{"formula": "PbF2", "space_group": "Fm-3m", "property": "Seebeck coefficient against doping and temperature", "of": {"carriers": "electrons"}, "method": {"name": "Boltzmann equation at a constant relaxation time, on r²SCAN's bands with spin–orbit coupling", "program": "The DFT code and BoltzTraP2 26.3.1", "known_error": "In our only tests with gaps over 1 eV in r²SCAN, on three oxides and TiCoSb, whose gaps reach 2.2 eV, it fell short of all 14 measured coefficients, typically by a third."}, "notes": ["BoltzTraP2 interpolated the bands from 156 k-points that symmetry leaves distinct, and misses further points near the edges by about 1 meV.", "Each mass is that of one parabolic band with as many electrons and the same conductivity or Seebeck coefficient.", "While one sign of carrier conducts, the coefficient depends on how the relaxation time changes with energy, and not on its length. The second set of values has scattering in proportion to the density of states, which in doped crystals missed measurements by more, nearly always falling short, and sometimes had the wrong sign.", "Doping only moves the Fermi level in the static crystal's bands, which is crude at 10²¹ per cm³. Phonon drag and polarons are left out, and whether the crystal can be so doped or so heated isn't calculated.", "The remaining notes are on the crystal's structure and ground state.", "Without spin–orbit coupling, the gap in r²SCAN of a halide of Tl or Pb is typically about 10% too narrow.", "With spin–orbit coupling a gap in r²SCAN is usually too narrow, so it needn't be nearer the real one than the gap without."], "caution": "Some of these results are doubtful; see the notes after them.", "values": {"net_doping_per_cm3": [1e+18, 1e+19, 1e+20, 1e+21], "seebeck_coefficient_microvolt_per_K": {"300 K": [-605, -407, -214, -65], "600 K": [-689, -491, -295, -119], "900 K": [-741, -542, -345, -161]}, "seebeck_coefficient_with_scattering_by_density_of_states_microvolt_per_K": {"300 K": [-562, -364, -177, -41], "600 K": [-645, -447, -252, -79], "900 K": [-690, -492, -295, -110]}, "conductivity_over_relaxation_time_1e18_per_ohm_m_s": {"300 K": [0.033, 0.33, 3.2, 30], "600 K": [0.031, 0.31, 3.1, 29], "900 K": [0.029, 0.29, 2.9, 27]}, "fermi_level_above_the_conduction_band_bottom_eV": {"300 K": [-0.12, -0.06, 0.01, 0.15], "600 K": [-0.29, -0.17, -0.05, 0.13], "900 K": [-0.48, -0.31, -0.12, 0.1]}, "conductivity_mass_in_electron_masses": {"300 K": [0.86, 0.86, 0.87, 0.93], "600 K": [0.91, 0.91, 0.91, 0.98], "900 K": [0.98, 0.98, 0.99, 1.1]}, "seebeck_mass_in_electron_masses": {"300 K": [2.4, 2.4, 2.3, 2.2], "600 K": [2.3, 2.3, 2.3, 2.2], "900 K": [2.3, 2.3, 2.3, 2.2]}, "highest_power_factor_over_relaxation_time_1e10_W_per_m_K2_s": {"300 K": 17, "600 K": 42, "900 K": 69}, "doping_at_that_power_factor_per_cm3": {"300 K": 3e+20, "600 K": 7e+20, "900 K": 1e+21}, "seebeck_coefficient_at_that_power_factor_microvolt_per_K": {"300 K": -145, "600 K": -147, "900 K": -161}, "gap_of_these_bands_eV": 4.52}, "structure": {"cell": {"a": 5.921}, "sites": [["Pb", "4a", 0, 0, 0], ["F", "8c", 0.25, 0.25, 0.25]], "relaxed_in": "r²SCAN", "starting_structure": "a measured one from the Crystallography Open Database"}, "ground_state": {"method": "r²SCAN", "program": "dft", "energy_above_hull_meV_per_atom": 0, "magnetic_order": "none"}, "notes_on_the_results": {"notes": ["The bands have a gap of 4.52 eV, against a gap of 4.93 eV without spin–orbit coupling.", "Within 0.3 eV of their bottom, the conduction bands have minima at X (3 valleys). Valleys with a barrier of under 15 meV between them count as one.", "The highest power factor is sought among the dopings of 10¹⁷ to 10²¹ per cm³ that give the coefficient the carriers' own sign, and leave the Fermi level within 0.5 eV of the gap. At 900 K it is still rising at one of those limits."]}, "run_times": {"this_property": ["r²SCAN+SOC single point with band energies, 3 runs (3 atoms, 6×6×6 k-mesh): from 5 s (bands at 19 k-points) to 6 s (bands at 142 k-points) on 4 vCPUs, summing to 17 s.", "BoltzTraP2, band interpolation and Boltzmann transport (3 atoms, 2 bands, 156 irreducible k-points): 5 s on 4 vCPUs (AMD EPYC).", "BoltzTraP2, band interpolation and search for valleys (3 atoms, 2 bands, 156 irreducible k-points): 4 s on 4 vCPUs (AMD EPYC).", "Together these used 1.7 vCPU-minutes."]}}